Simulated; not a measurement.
{"formula": "Mn6Ge2CN", "space_group": "P-4m2", "property": "orbital make-up of the electronic states", "method": {"name": "r²SCAN, with Löwdin's projections of the states", "program": "our DFT code", "known_error": "In our tests on 61 crystals, our DFT code and VASP agreed within 0.05 eV on a centre and 1 point on a share nine times in ten, but another choice of orbitals often changes a share by 10 to 60% of itself, and typically moves a centre by 0.1 eV, or by 0.3 for an early metal's d and 0.7 for a metal's p."}, "notes": ["Our DFT code projects the states on free atoms' orbitals, made orthogonal by Löwdin's method, and our own script averages over energy, so counts and shares are approximate.", "A shell's centre is the mean energy of the middle 80% of its filled states, over all its element's atoms, and its marks are the means around their 10% and 90% points. Its count includes its share of the bonds, so a formally empty shell has one too.", "What a shell has below the lowest energy that is counted, as in the 2s bands of N, O and F, is left out, so its count can be short.", "Energies are from the Fermi level, and states are counted down to −12 eV, or −17 for Ge 4s. A shell may have gaps between its marks, so its centre is a mean and needn't be a level. Weight in a distant band can pull a mark far out, and the centre too.", "Densities of states are of both spins, and are converged to about 5%, except beside narrow peaks and in dips. Those at the Fermi level are averaged over about 0.1 eV, so beside a steep edge they take in its tail.", "The rest of the states lies in shells that aren't named, such as most elements' outer s, or in no orbital, as between the atoms. Most metals' empty p shells aren't projected on, so their neighbours' counts and shares take in part of that weight.", "The remaining notes are on the crystal's structure and ground state.", "A non-collinear magnetic order, of which none was calculated, may be lower.", "r²SCAN can give a metal moments that are too large, or that the real one lacks, and can choose the wrong order.", "r²SCAN's large moments on Mn made several metals' volumes over 5% too large in our tests."], "caution": "The crystal's structure or ground state is in some doubt; see the notes after the results.", "structure": {"cell": {"a": 4.042, "c": 7.865}, "sites": [["Mn", "2e", 0, 0, 0.2497], ["Mn", "2g", 0, 0.5, 0.0179], ["Mn", "2g", 0, 0.5, 0.4826], ["Ge", "2f", 0.5, 0.5, 0.2468], ["C", "1a", 0, 0, 0], ["N", "1d", 0, 0, 0.5]], "relaxed_in": "r²SCAN", "starting_structure": "a calculated one from the Alexandria database"}, "values": {"filled_shells": {"Mn 3d": {"electrons_per_atom": 5.5, "centre_eV": -3.23, "lower_mark_eV": -5.6, "upper_mark_eV": -1.1}, "Ge 4s": {"electrons_per_atom": 1.6, "centre_eV": -9.23, "lower_mark_eV": -10.3, "upper_mark_eV": -3.4}, "Ge 4p": {"electrons_per_atom": 3.4, "centre_eV": -3.59, "lower_mark_eV": -6.1, "upper_mark_eV": -0.9}, "C 2p": {"electrons_per_atom": 3.7, "centre_eV": -4.61, "lower_mark_eV": -6.7, "upper_mark_eV": -1.5}, "N 2p": {"electrons_per_atom": 4.4, "centre_eV": -6.12, "lower_mark_eV": -7.6, "upper_mark_eV": -2.5}}, "states_at_the_fermi_level_per_eV_per_atom": 0.35, "mean_states_per_eV_per_atom_in_ranges_from_the_fermi_level": {"−1.5 to 0 eV": 0.45, "−0.3 to 0 eV": 0.39, "0 to 0.3 eV": 0.26, "0 to 1.5 eV": 0.63}, "shares_at_the_fermi_level_percent": {"Mn 3d": 67, "Ge 4p": 17, "C 2p": 4, "N 2p": 3, "Ge 4s": 2, "the rest": 8}, "states_at_the_fermi_level_per_eV_per_atom_of_its_element": {"Mn 3d": 0.39, "Ge 4s": 0.03, "Ge 4p": 0.3, "C 2p": 0.14, "N 2p": 0.11}}, "ground_state": {"method": "r²SCAN", "program": "our DFT code", "energy_above_hull_meV_per_atom": 11, "magnetic_order": "antiferromagnetic"}, "notes_on_the_results": {"notes": ["Within 1.5 eV of the Fermi level the density of states, per eV and atom and averaged over about 0.1 eV, is highest (1.04) at +1.40 eV. Within 1.5 eV of the Fermi level it is lowest (0.23) at +0.20 eV.", "The remaining notes are on the crystal's structure and ground state.", "The crystal's relaxation began in space group P4/mmm with 10 atoms in the primitive cell, and didn't keep that symmetry.", "Against the structure on which the magnetic orders were first compared, the lowest one's relaxation strains the crystal by up to 2.8% and shifts atoms by up to 0.14 Å."]}, "run_times": {"this_property": ["Our DFT code, r²SCAN single point with density of states (10 atoms, 405 k-points, 2,304-point k-mesh for the density of states, spin-polarised): 93 s on 16 vCPUs (AMD EPYC)."]}}